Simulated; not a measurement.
{"formula": "Ni4Pt3Zn", "space_group": "Pmma", "property": "relaxed structure and formation energy", "method": {"name": "r²SCAN", "program": "dft", "known_error": "On magnetic metals in our tests, it missed measured formation enthalpies by 0.08 eV per atom and volumes by 2% on average. Its competing phases and elements may have used any of our builds. Put on one zero, their energies agreed within 0.13 meV per atom in nine of ten, but about one magnetic run in fifty ended in another state."}, "notes": ["A learned potential took the relaxation's first steps, and DFT finished it. No distortion of lower symmetry was looked for, except any that an order of spins or orbitals brings, so the crystal may be unstable against one.", "The values with spin–orbit coupling rest on a further run, with no atom moved and the spins started along c. All the others leave it out.", "The hull is built from a list of measured and predicted phases of these elements, in the same method. Most of those were relaxed by a learned potential and then loosely by DFT, which in a few left the potential's cell as it was.", "In our tests the cohesive energies of 22 transition metals missed by 0.4 eV per atom on average, and a compound carries its elements' errors in proportion.", "The states at the Fermi level are averaged over about 0.1 eV.", "A label such as Ni1 counts that element's sites, in the structure's order.", "The formation energy is relative to ferromagnetic fcc Ni, fcc Pt and hcp Zn.", "Our list of phases has no other structure of this formula, so none was compared.", "r²SCAN can give a metal moments that are too large, or that the real one lacks, and can choose the wrong order."], "structure": {"cell": {"a": 8.565, "b": 5.323, "c": 4.5}, "sites": [["Ni", "4g", 0, 0.2502, 0], ["Ni", "4k", 0.25, 0.2485, 0.3414], ["Pt", "2c", 0, 0, 0.5], ["Pt", "2e", 0.25, 0, 0.8586], ["Pt", "2f", 0.25, 0.5, 0.849], ["Zn", "2d", 0, 0.5, 0.5]], "relaxed_in": "r²SCAN", "before_relaxation": {"source": "a calculated one from the Alexandria database", "space_group": "Pmma", "cell": {"a": 8.648, "b": 5.386, "c": 4.523}, "sites": [["Ni", "4g", 0, 0.2514, 0], ["Ni", "4k", 0.25, 0.249, 0.3454], ["Pt", "2c", 0, 0, 0.5], ["Pt", "2e", 0.25, 0, 0.8593], ["Pt", "2f", 0.25, 0.5, 0.8548], ["Zn", "2d", 0, 0.5, 0.5]]}}, "values": {"formation_energy_eV_per_atom": -0.182, "energy_above_hull_meV_per_atom": 54, "cohesive_energy_eV_per_atom": 4.82, "band_gap_eV": 0.0, "states_at_fermi_level_per_eV_per_atom": 0.75, "unenhanced_sommerfeld_coefficient_mJ_per_K2_per_mol_of_atoms": 1.76, "density_g_per_cm3": 14.33, "volume_Å3_per_atom": 12.82, "magnetic_order": "ferromagnetic", "kind_of_order_is_decided_in_this_method": true, "net_moment_μB_per_formula_unit": 3.59, "formation_energy_with_spin_orbit_eV_per_atom": -0.175, "band_gap_with_spin_orbit_eV": 0.0, "states_at_fermi_level_with_spin_orbit_per_eV_per_atom": 0.78, "dimensions_of_bonding": 3, "is_polar": false, "nearest_neighbours_Å": {"Ni–Pt": 2.54, "Ni–Zn": 2.61}, "neighbours": {"Ni1": "6 Pt (2 at 2.60 and 4 at 2.61 Å), 2 Zn at 2.61 Å and 4 Ni (2 at 2.64 and 2 at 2.66 Å) [cuboctahedron]", "Ni2": "6 Pt at 2.54 to 2.68 Å, 2 Zn at 2.62 Å and 4 Ni (2 at 2.64, 1 at 2.65 and 1 at 2.68 Å) [anticuboctahedron]", "Pt1": "8 Ni (4 at 2.61 and 4 at 2.62 Å), 2 Zn at 2.66 Å and 2 Pt at 2.68 Å [cuboctahedron]", "Pt2": "8 Ni (2 at 2.54, 4 at 2.60 and 2 at 2.68 Å) and 4 Pt (2 at 2.66 and 2 at 2.68 Å) [anticuboctahedron]", "Pt3": "8 Ni (2 at 2.59, 4 at 2.61 and 2 at 2.65 Å), 2 Zn at 2.66 Å and 2 Pt at 2.66 Å [anticuboctahedron]", "Zn": "8 Ni (4 at 2.61 and 4 at 2.62 Å) and 4 Pt at 2.66 Å [cuboctahedron]"}, "lowest_mixture_of_other_formulas": [{"formula": "Ni3Pt", "space_group": "Pm-3m", "share_of_atoms": 0.5, "formation_energy_eV_per_atom": -0.09, "structure_is_from": "the Materials Project"}, {"formula": "NiPt", "space_group": "P4/mmm", "share_of_atoms": 0.25, "formation_energy_eV_per_atom": -0.132, "structure_is_from": "the Materials Project"}, {"formula": "PtZn", "space_group": "P4/mmm", "share_of_atoms": 0.25, "formation_energy_eV_per_atom": -0.632, "structure_is_from": "the Materials Project"}], "energy_above_that_mixture_meV_per_atom": 54}, "run_times": {"relaxation_and_ground_state": ["The learned potential PET-OMat, first guess at the structure, which DFT may not use (16 atoms): 8 s on 4 vCPUs (Intel Xeon).", "r²SCAN single point, 2 runs (16 atoms): 31 s (150 k-points, light settings) and 48 s (48 k-points, spin-polarised) on 4 vCPUs (Intel Xeon).", "r²SCAN single point, 41 runs (spin-polarised): from 13 s (16 atoms, 150 k-points, light settings) to 2.6 min (32 atoms, 90 k-points, light settings) on 16 vCPUs (Intel Xeon), summing to 36 min.", "r²SCAN relaxation, 3 runs (16 atoms, spin-polarised): from 34 s (180 k-points, 5 steps) to 96 s (480 k-points, 4 steps) on 16 vCPUs (Intel Xeon), summing to 3.0 min.", "r²SCAN single point, 2 runs (32 atoms, 96 k-points, spin-polarised, light settings): 8.3 to 9.8 min each on 16 vCPUs (Intel Xeon).", "r²SCAN single point with band energies (16 atoms, 480 k-points, bands at 210 k-points, spin-polarised): 1.7 min on 16 vCPUs (Intel Xeon).", "r²SCAN single point with density of states (16 atoms, 108 k-points, 864-point k-mesh for the density of states, spin-polarised): 37 s on 16 vCPUs (Intel Xeon).", "r²SCAN+SOC single point with density of states (16 atoms, 108 k-points, 864-point k-mesh for the density of states): 2.3 min on 16 vCPUs (Intel Xeon).", "Together these used 17 vCPU-hours."]}}